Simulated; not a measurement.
{"formula": "RbNaTl2I4", "space_group": "P2/m", "property": "band gap", "method": {"name": "HSE06, without phonons or spin–orbit coupling, but for the values that name the coupling", "program": "dft", "known_error": "In our tests on ten halides of Tl or Pb, HSE06 without spin–orbit coupling missed the measured gap by 0.3 eV on average, either way."}, "notes": ["The change that spin–orbit coupling makes to the gap is from HSE06 made self-consistent with it.", "In our tests on five halides of Tl or Pb, HSE06's gap with the coupling was 0.4 to 1.0 eV narrower than the measured one.", "Coordinates of k are in the reciprocal axes of the conventional cell."], "values": {"band_gap_eV": 3.45, "gap_type": "direct", "valence_top_at": "zone-boundary point k = (0, 0, 0.5)", "conduction_bottom_at": "zone-boundary point k = (0, 0, 0.5)", "least_direct_gap_eV": 3.45, "band_gap_with_spin_orbit_eV": 3.1, "least_direct_gap_with_spin_orbit_eV": 3.1}, "structure": {"cell": {"a": 8.498, "b": 4.867, "c": 8.533, "beta": 109.01}, "sites": [["Rb", "1a", 0, 0, 0], ["Na", "1e", 0.5, 0.5, 0], ["Tl", "1f", 0, 0.5, 0.5], ["Tl", "1g", 0.5, 0, 0.5], ["I", "2m", 0.2696, 0, 0.7631], ["I", "2n", 0.2663, 0.5, 0.2471]], "relaxed_in": "r²SCAN+rVV10", "starting_structure": "a calculated one from the Alexandria database"}, "ground_state": {"method": "r²SCAN+rVV10", "program": "dft", "energy_above_hull_meV_per_atom": 37, "band_gap_eV": 3.08, "band_gap_with_spin_orbit_eV": 2.72, "magnetic_order": "none"}, "run_times": {"this_property": ["HSE06 single point with band energies, 2 runs (8 atoms, bands at 1 k-point): 11 s (12 k-points) and 13 s (16 k-points) on 16 vCPUs (Intel Xeon).", "HSE06+SOC single point with band energies (8 atoms, 12 k-points, bands at 1 k-point): 62 s on 16 vCPUs (Intel Xeon).", "Together these used 23 vCPU-minutes."]}}